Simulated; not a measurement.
{"formula": "Mg2SnGeN4", "space_group": "Pmn2_1", "property": "dielectric response", "method": {"name": "r²SCAN perturbation theory, at 0 K", "program": "dft", "known_error": "In our tests against measurements, in r²SCAN, electronic permittivities of main-group and closed-shell compounds were typically 4% too high (65 crystals), and static ones under 20 were 4% off (85, mostly measured at room temperature)."}, "notes": ["The indices and the reflectance, at normal incidence, hold well below the gap and above the vibrations, and the polarisability is by Clausius and Mossotti's relation. A single permittivity is a mean over directions, and the single index and the reflectance follow from the mean electronic permittivity. The principal indices are listed lowest first, and the birefringence is their spread.", "Tensors have x along a and y in the plane of a and b, and a Born tensor is that of the atom at its site's listed position, with a row for each direction of the field. An element's sites are numbered in the structure's order.", "The listed frequencies are harmonic, at Γ and transverse, with each degenerate set given once. Stability away from Γ wasn't calculated.", "The static permittivity is for a cell that keeps its shape, so it leaves out any part from a piezoelectric strain.", "The values leave out spin–orbit coupling.", "The remaining notes are on the crystal's structure and ground state.", "The gap in r²SCAN is typically 20 to 30% too narrow, by our tests."], "caution": "Some of these results are doubtful; see the notes after them.", "values": {"static_permittivity": 9.18, "electronic_permittivity": 5.12, "ionic_permittivity": 4.05, "refractive_index": 2.26, "principal_refractive_indices": [2.173, 2.288, 2.326], "birefringence": 0.154, "reflectance_below_the_gap": 0.15, "electronic_polarisability_Å3_per_formula_unit": 14.1, "static_permittivity_tensor": [[9.72, 0, 0], [0, 7.86, 0], [0, 0, 9.95]], "electronic_permittivity_tensor": [[5.41, 0, 0], [0, 4.72, 0], [0, 0, 5.23]], "born_charges_e": [{"site": "Mg", "mean": 1.92, "tensor": [[1.63, 0, 0.04], [0.09, 2.17, -0.06], [-0.04, 0.24, 1.96]]}, {"site": "Sn", "mean": 3.25, "tensor": [[3.63, 0, 0], [0, 2.61, -0.09], [0, 0.41, 3.51]]}, {"site": "Ge", "mean": 3.01, "tensor": [[3.56, 0, 0], [0, 2.37, 0.24], [0, -0.68, 3.09]]}, {"site": "N1", "mean": -2.47, "tensor": [[-2.07, 0, 0], [0, -2.47, 0.28], [0, 0.42, -2.87]]}, {"site": "N2", "mean": -2.46, "tensor": [[-2.05, 0, 0], [0, -2.22, -0.28], [0, -0.12, -3.11]]}, {"site": "N3", "mean": -2.59, "tensor": [[-3.17, -0.15, -0.14], [-0.12, -2.32, -0.19], [-0.09, -0.01, -2.27]]}], "infrared_active_frequencies_cm-1": [133, 146, 181, 206, 208, 225, 229, 261, 294, 308, 327, 360, 364, 377, 382, 390, 471, 482, 495, 512, 552, 558, 559, 570, 578, 592, 623, 623, 632, 662, 679, 692, 704, 706, 729], "permittivity_that_each_adds": [0.0, 0.0, 0.0, 0.12, 0.01, 0.01, 0.07, 0.0, 0.0, 0.0, 0.01, 0.05, 0.0, 0.1, 0.01, 0.0, 0.03, 0.79, 0.14, 0.47, 0.42, 0.49, 0.07, 0.0, 0.62, 0.0, 0.31, 0.01, 0.05, 0.0, 0.04, 0.1, 0.05, 0.06, 0.0], "other_optical_frequencies_cm-1": [108, 184, 246, 260, 325, 478, 509, 544, 593, 627], "highest_polar_longitudinal_frequency_cm-1": 773}, "structure": {"cell": {"a": 6.532, "b": 5.856, "c": 5.329}, "sites": [["Mg", "4b", 0.249, 0.1658, 0], ["Sn", "2a", 0, 0.3462, 0.4962], ["Ge", "2a", 0, 0.6665, 0.9935], ["N", "2a", 0, 0.364, 0.1066], ["N", "2a", 0, 0.6693, 0.6445], ["N", "4b", 0.2337, 0.824, 0.1063]], "relaxed_in": "r²SCAN", "starting_structure": "a calculated one from the Alexandria database"}, "ground_state": {"method": "r²SCAN", "program": "dft", "energy_above_hull_meV_per_atom": 19, "magnetic_order": "none"}, "notes_on_the_results": {"notes": ["The k-mesh may be coarse for the vibrations. It wasn't refined further, since a small error in their forces would change the static permittivity by under 4%.", "Of the 4.05 that the ions add to the mean permittivity, 0.79 comes from the vibration at 482 cm⁻¹ (kinetic energy 72% N and 25% Mg), 0.62 from that at 578 cm⁻¹ (85% N) and 0.49 from that at 558 cm⁻¹ (90% N). The lowest vibration that adds 0.1 or more is at 206 cm⁻¹ (41% Mg, 39% Sn and 20% N), and adds 0.12. The polar vibrations' mean frequency, weighted by what each adds and taken over inverse squares, is 471 cm⁻¹.", "The lowest optical vibration's kinetic energy is 65% Sn, 24% Ge and 10% N, and the highest one's 96% N."]}, "run_times": {"this_property": ["r²SCAN DFPT Γ-point phonons, permittivity and Born charges with their ground state (16 atoms, 72 k-points, further k-points of its own for the field's response): 74 s on 16 vCPUs (AMD EPYC)."]}}